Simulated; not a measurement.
{"step": "Ni(CH2CHCH2)(Cp)* → Ni(cyclo[CCHCHCHCH])(CH2CHCH2)* + H*", "covered_by": "H*, 6 in the cell, or 5.2 a nm²", "abbreviations": {"Cp": "cyclopentadienyl, C5H5"}, "face": "NiSi₂(111)", "about": "Part of a network of reactions for the thermal atomic layer deposition of NiSi2 on itself. The slab was cut from the crystal at rev-vdW-DF2's lattice (a = 5.437 Å), and is 10.9 Å thick, with its lowest 50% of atoms held and Si outermost. In rev-vdW-DF2 it had the lowest surface energy of 18 endings of 9 low-index faces that aren't polar, each in its smallest cell, at chemical potentials midway between those of the film's equilibria with its two neighbouring solids. In rev-vdW-DF2's tests of this slab with Cl, CO and an adatom, a finer k-mesh than the energies' moved an energy of adsorption by up to 0.02 eV (2.5%), a wider cell (where the site was the same) by 0.009 eV (1.1%), and more held layers by 0.01 eV (1.2%), where the percentages are of those energies' mean size.", "method": "Plane-wave PAW DFT in our DFT code. rev-vdW-DF2 made the structures and vibrations, from starts that learned potentials proposed, and r²SCAN+rVV10, optB88-vdW and RPBE are single points on those structures. optB88-vdW is close kin to rev-vdW-DF2, so their agreement shows little. RPBE has no dispersion, so it binds large fragments too weakly, to the slab and to each other. A star marks what is adsorbed. Energies are electronic, with no zero-point energy unless they say so. PET-MAD ran with D3 dispersion. The slab is Ni36Si72, with its lowest 54 atoms held, in a cell of 1.15 nm² by 30 Å, with a dipole correction. Its k-mesh is 2×2 shifted for structures and 3×3 shifted for energies, which are extrapolated from a Gaussian smearing of 0.2 eV. Each energy had a search for lower electronic states. rev-vdW-DF2's also tested for a magnet, and the other methods have spin only where it found one. In a bond or a structure the slab's atoms are marked (s) and the layer's (l), and z is from the slab's highest atom under the layer alone. Atoms count as bonded within 1.22 times the sum of their covalent radii plus 0.1 Å, and hollows of different stacking aren't told apart. Wavenumbers are with the slab held still, so by the reduced mass the stretch of a bond to one of its atoms is too low, by up to about half where that atom is much the lighter. The layer is held still too, so the stretch of a heavy atom's bond to one of its light atoms can be several times too low. The layer's copies are spectators, and whatever the equation names is added to them. Every structure has that same count, which stay whole on the slab but are arranged anew, and its energy is taken against the layer alone, as its own search arranged it, which needn't be the lowest way. What is added can squeeze the spectators into the rest of a small cell, which can cost more than on a wide face at this coverage. Only a metal atom that is added, bare or in a complex, may bond to spectators, and not if one of its ligands is their like. Any other bond to one counts as another species, and so as another step. Whether such a layer would form, or last at a process's temperature, isn't tested here. Each reactant and product is at its lowest found, in a cell of its own with the whole layer. But Ni(CH2CHCH2)(Cp)* was sought by landing the free molecule, so a lower form may lie behind a barrier. A path may pass through such a form, and the values still count from the given one.", "the_layer_alone_in_rev-vdW-DF2": {"copies_by_their_bonds": {"H to 1 Si": 6}}, "search": "The learned potential PET-MAD began 18 scans and 40 guesses with the bonds half made, tried tops in 48 further arrangements of the spectators, and refined the lowest. DFT tried 2 of its lowest paths, and a lower one may exist. Moves between sites, of the spectators too, are taken to be faster than the step.", "known_errors": ["Against 15 barriers of small molecules on Ru, Rh, Ir and NiAl, derived from measurements (three are those of functionals that match molecular beams, one of them RPBE), the mean absolute error was 0.41 eV (46% of the mean size) in rev-vdW-DF2, 0.50 (55%) in r²SCAN+rVV10, 0.35 (39%) in optB88-vdW and 0.16 (18%) in RPBE. On average rev-vdW-DF2 put the 7 from the gas 0.56 eV (77%) too low, the 5 splittings on the surface 0.29 eV (31%) too low and the 3 recombinations 0.28 eV (22%) too high. In rev-vdW-DF2, 29 differences between them of over 0.2 eV (0.87 on average) were 58% off, and 86% had the right sign. So rev-vdW-DF2 missed our pass mark (0.2 eV and 25%, with differences under 50% off and 85% right in sign). RPBE met it. Trends between faces are barely tested. No measured case had a halogen, a precursor or a large ligand, or was on Mo or a silicide.", "In all 26 whole reactions that were checked against tabulated enthalpies (of metal halides, carbonyls and RuO₄), all four methods put the way from the gaseous precursor to the film too far uphill, by a mean 1.6 to 1.9 eV a molecule (47% to 57% of the mean size). Their spread doesn't show this error, and how it's shared among the steps is unknown.", "That check is of clean faces. Among spectators only two values were checked, water's binding among O on Ru and CO's barrier to burning among O on Rh (with 0.44 of a layer, against the measured 0.5), and the mean absolute error was 0.18 eV (20% of the mean size) in rev-vdW-DF2, 0.33 (37%) in r²SCAN+rVV10, 0.18 (21%) in optB88-vdW and 0.27 (30%) in RPBE. These are too few for a pass.", "A lower arrangement may exist. A fragment that is no step's reactant has seldom had such a start.", "Of 161 random states and tops on covered faces, a search twice as long from another seed found one lower by over 0.1 eV for 29 (18%), by 1.12 eV at most, and only a higher one for 25. It found one for 1 of the 2 that had none.", "In 14 random cases with no spin in the narrower cells, VASP's r²SCAN+rVV10 gave the saddles' heights over their two ends within 0.008 eV of this program's on average (1.0% of their mean size), and 0.04 eV at worst."], "outcome": "The top is a saddle that was converged on DFT's forces, with a negative curvature along its mode. DFT relaxations from its two sides gave the structures before and after it. Those could stop at 0.05 eV/Å, so either may be a shelf and no true minimum. It's the highest point of a path of several stages, not all of which DFT followed.", "top_above_the_reactants_eV": {"covered": {"rev-vdW-DF2": 0.9, "r²SCAN+rVV10": 0.99, "optB88-vdW": 0.98, "RPBE": 1.04, "range": "0.14 eV, 14% of their mean size (0.09 eV without RPBE)"}}, "top_above_the_free_molecule_eV": {"covered": {"rev-vdW-DF2": -0.65, "r²SCAN+rVV10": -0.77, "optB88-vdW": -0.68, "RPBE": 0.87, "range": "1.64 eV, 221% of their mean size (0.12 eV without RPBE)", "signs": "differ, but only by RPBE's"}, "clean": {"rev-vdW-DF2": -0.73, "r²SCAN+rVV10": -0.84, "optB88-vdW": -0.82, "RPBE": 0.73}}, "rise_of_the_top_from_the_clean_face_eV": {"rev-vdW-DF2": 0.08, "r²SCAN+rVV10": 0.06, "optB88-vdW": 0.14, "RPBE": 0.14, "range": "0.08 eV, 76% of their mean size (0.08 eV without RPBE)", "signs": "agree"}, "entrance": "PET-MAD pressed the molecule through the layer onto the slab and lifted it off in several ways, and DFT relaxed only the highest point of the lowest one or two, with the height of its centre held and springs that keep its bonds from stretching far, which can raise it. A point whose layer then moved by over 0.8 Å is passed over, so the easiest way in may be lower. It lay 3.4 Å from the slab, and at -0.36 eV against the free molecule in rev-vdW-DF2. So no clear barrier over the gas was seen, but the potential may hide one further in.", "rates": {"about": "By transition-state theory, at kT/h over the highest in free energy of the top and the two sides, with no tunnelling, diffusion or count of equivalent paths. Where two fragments meet, a constant is per site, and is to be multiplied by both coverages. The adsorbate's atoms vibrate harmonically on a rigid slab, with imaginary modes and those under 50 cm⁻¹ raised to that, which understates the entropy of what is loosely bound. They leave out the layer's own vibrations and the entropy of its arrangements. The products apart have no energy here, so no rise to them is counted.", "°C": [200, 300, 400], "forward": {"rev-vdW-DF2_zero_point_change_to_the_top_eV": -0.23, "rev-vdW-DF2_prefactor_over_the_top_at_300_°C_per_s": "1.5e+13", "log10_rate_constant_per_s": {"rev-vdW-DF2": [5.9, 7.3, 8.3], "r²SCAN+rVV10": [5.0, 6.5, 7.6], "optB88-vdW": [5.1, 6.6, 7.6], "RPBE": [4.4, 6.1, 7.2], "range": [1.5, 1.2, 1.1], "range_without_RPBE": [0.9, 0.8, 0.7]}}, "from_the_gas": {"about": "Of an ideal gas that is trapped at every collision, and then either leaves or takes this step, on 15 sites a nm². It assumes a free way to where the path begins, which may be a ready hole in the layer, so the real chance may be orders of magnitude lower.", "collisions_per_site_and_s_at_10_Pa": [6300.0, 5700.0, 5300.0], "log10_chance_per_collision_if_the_way_in_is_free": {"rev-vdW-DF2": [0.0, 0.0, 0.0], "r²SCAN+rVV10": [0.0, 0.0, 0.0], "optB88-vdW": [0.0, 0.0, 0.0], "RPBE": [-12.9, -11.4, -10.3], "range": [12.9, 11.4, 10.3], "range_without_RPBE": [0.0, 0.0, 0.0]}}}, "in_rev-vdW-DF2": {"apart": {"Ni(CH2CHCH2)(Cp)*": "Ni to 1 Si; C to 1 Si", "H*": "H to 1 Si"}, "along_the_path": {"before": {"eV_against_the_top_on_the_structures_mesh": -0.74, "parting_C14–H15_Å": 1.11, "bonded": "Ni to 1 Ni and 2 Si; C to 1 Si (×2)"}, "top": {"eV_against_the_top_on_the_structures_mesh": 0.0, "parting_C14–H15_Å": 1.54, "bonded": "Ni to 1 Ni and 2 Si; C to 1 Si (×2); H to 1 Ni and 1 Si"}, "after": {"eV_against_the_top_on_the_structures_mesh": -0.58, "parting_C14–H15_Å": 2.91, "bonded": "Ni to 1 Ni and 2 Si; C to 1 Si (×2); H to 1 Ni and 1 Si"}}, "at_the_top": {"bonds_to_the_slab_Å": {"Ni1–Si(s)": [2.31, 2.55], "Ni1–Ni(s)": [2.45], "C7–Si(s)": [1.96], "C14–Si(s)": [1.91], "H15–Ni(s)": [1.8], "H15–Si(s)": [1.87]}, "own_bonds_Å": {"Ni1–C2": 2.08, "Ni1–C5": 2.09, "C2–C5": 1.39, "C5–C7": 1.49, "C10–C12": 1.39, "Ni1–C14": 2.17, "C12–C14": 1.45, "Ni1–C16": 2.12, "C14–C16": 1.48, "C10–C18": 1.42, "C16–C18": 1.4}, "bader_charge_e": -1.28, "bader_charges_e": {"Ni1": 0.24, "C2": -0.12, "C5": -0.09, "C7": -0.58, "C10": -0.04, "C12": -0.05, "C14": -0.79, "C16": -0.14, "C18": -0.04}, "work_function_eV": {"the_layer_alone": 4.86, "with_it": 4.43}, "wavenumbers_cm-1": "1128i 63 71 86 95 125 127 162 183 199 210 236 314 340 386 396 518 562 567 666 682 704 709 803 811 824 848 877 879 891 919 970 1021 1036 1044 1075 1081 1108 1131 1153 1235 1258 1307 1369 1386 1387 1437 1495 2914 2994 3028 3030 3079 3108 3113 3123 3134", "to_the_nearest_spectators_Å": ["H17–H(l) 2.06", "H4–H(l) 2.28", "H13–H(l) 2.46"]}}, "run_times": ["a search for a fragment's layers with the learned potential PET-MAD (135 atoms): 2,853 s on 16 vCPUs (AMD EPYC).", "anneals by molecular dynamics, and relaxations with a learned potential, and not DFT (114 atoms): 107 s on one shared H100.", "relaxations with a learned potential, and not DFT (114 atoms): 1 s on one shared H100.", "rev-vdW-DF2 relaxation of a slab in our DFT code, 4 runs (114 atoms): 42 to 76 s each on 16 vCPUs (AMD EPYC).", "rev-vdW-DF2 single point on a slab in our DFT code, with a search for lower electronic states, 4 runs (114 to 133 atoms): 54 to 653 s each on 16 vCPUs (AMD EPYC, Intel Xeon).", "a search for a fragment's poses with the learned potential PET-MAD (127 atoms): 819 s on 16 vCPUs (AMD EPYC).", "a search for a step's saddles with the learned potential PET-MAD, 2 runs (127 to 133 atoms): 2,984 to 4,008 s each on 16 vCPUs (AMD EPYC).", "a search for a fragment's poses among spectators with the learned potential PET-MAD (133 atoms): 1,194 s on 16 vCPUs (AMD EPYC).", "rev-vdW-DF2 search for a saddle and its ends in our DFT code, with the learned potential PET-MAD choosing the steps (133 atoms): 4,261 s on 16 vCPUs (Intel Xeon).", "r²SCAN+rVV10 single point on a slab in our DFT code, with a search for lower electronic states, 2 runs (114 to 133 atoms): 431 to 814 s each on 16 vCPUs (Intel Xeon).", "optB88-vdW single point on a slab in our DFT code, with a search for lower electronic states, 2 runs (114 to 133 atoms): 88 to 384 s each on 16 vCPUs (Intel Xeon).", "RPBE single point on a slab in our DFT code, with a search for lower electronic states, 2 runs (114 to 133 atoms): 103 to 223 s each on 16 vCPUs (Intel Xeon).", "rev-vdW-DF2 force constants of an adsorbate by finite differences in our DFT code, 4 runs (133 atoms): 666 to 4,123 s each on 16 vCPUs (Intel Xeon)."]}